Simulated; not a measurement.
{"formula": "Ta2O5", "space_group": "C2/c", "property": "point defect", "of": {"defect": "interstitial Co"}, "method": {"name": "DD-RSH-CAM supercell at one k-point, with the atoms relaxed from where r²SCAN left them after a search in PBEsol, and corrected for its size, with r²SCAN's changes of energy in a larger supercell of 168 atoms", "program": "VASP 6.6.1, with our DFT code for the band gap and the permittivities, and pydefect 0.10.1 for the correction", "known_error": "Only four levels of V to Ni in semiconductors were checked, which were 0.5 eV from measured ones on average and up to 1.2; those tests had no larger supercell and no relaxation in the hybrid. This method failed a later check on impurities of many sorts, though it would have passed without the cases in Ge. It missed 6 of 24 measured levels, and we allowed at most a fifth. With each missed one put at a band edge, it was off by 19% of the gap on average, and a guess of mid-gap by 28%. That leaves out 82 more, which it hadn't settled or hadn't been run for. Of the 17 in hosts other than Ge it missed 3, and was off by 14%, against that guess's 25%."}, "notes": ["Charges from +4 to +1 were calculated, in a supercell of 70 atoms whose images lie 9.7 Å apart. There, at one mean-value k-point, away from Γ, VASP relaxed 30 defect structures with PBEsol, and then, with r²SCAN, the best at each charge that the defect held. A relaxation stops, often at its first step in the second functional, once it is predicted to gain under 4 meV more in the first or 8 meV in the second, and that gain is counted. One that runs out of steps may have up to 50 meV left. The size correction (after Kumagai and Oba) uses a static permittivity of 20 to 47 by axis.", "VASP then relaxed the perfect cell and four of the defect's structures in DD-RSH-CAM, on the same lattice. The perfect cell's atoms moved by up to 0.07 Å, which gained 0.40 eV, and the defect's structures were given the same moves beforehand. The valence-band top is the perfect cell's highest level, moved by r²SCAN's step from its k-point to the true top. The gap of 5.71 eV is DD-RSH-CAM's by our DFT code on r²SCAN's structure, plus the 0.03 eV by which relaxing widened it at the cell's k-point. These values leave out spin–orbit coupling, which narrows the ground state's gap by 0.04 eV. DD-RSH-CAM's share of exact exchange falls from 100% at short range to 20% at long range, which is the inverse of the crystal's electronic permittivity, and is half way between at 0.3 Å. Where a band edge is made of d levels whose shell isn't full, DD-RSH-CAM's gap can be far too wide: by 1 to 3 eV in the monoxides from MnO to NiO (Liu et al., 2020, J. Phys.: Condens. Matter 32, 015502). In our tests it is 0.7 eV too wide in TiO₂, whose shell is empty, and in LiCoO₂, whose cobalt has no moment, it is 6.5 eV where HSE06 gives 4.2.", "Only its likeliest places were calculated, so a lower one may have been missed.", "The remaining notes are on the crystal's structure and ground state.", "In a wide-gap oxide of Ti, V, Nb, Ta, Mo or W, the gap in r²SCAN is typically 0 to 15% below the measured edge of absorption, by our tests."], "caution": "Some of these results are doubtful; see the notes after them.", "values": {"stable_charges": null, "transition_levels": null}, "structure": {"cell": {"a": 12.82, "b": 4.867, "c": 5.534, "beta": 103.83}, "sites": [["Ta", "8f", 0.1403, 0.2463, 0.2653], ["O", "4e", 0, 0.1032, 0.25], ["O", "8f", 0.1103, 0.4452, 0.975], ["O", "8f", 0.2049, 0.0707, 0.6276]], "relaxed_in": "r²SCAN", "starting_structure": "a calculated one from the Open Quantum Materials Database"}, "ground_state": {"method": "r²SCAN", "program": "our DFT code", "energy_above_hull_meV_per_atom": 0, "magnetic_order": "none"}, "notes_on_the_results": {"notes": ["With r²SCAN, VASP also relaxed the states that are stable or nearly so in a larger supercell, of 168 atoms whose images lie 12.8 Å apart, and corrected them likewise. That changed their energies by +0.24 eV at +4, +0.15 eV at +3, +0.01 eV at +2 and +0.01 eV at +1. DD-RSH-CAM wasn't run in that cell, and its energies at those charges are given the same changes. A still larger cell might move a level by up to as much again, either way.", "Its levels in DD-RSH-CAM aren't settled, since at a charge of +1 a carrier has a wide orbital, which in so small a cell gains up to 0.4 eV too much by exchange with itself.", "Counting from the valence-band top, the study from r²SCAN's energies, in HSE06's gap of 4.7 eV, has (+4/+3) at 0.87 eV; (+3/+2) at 2.19 eV; (+2/+1) at 3.19 eV; (+1/0) not settled. That puts (+4/+3) 3.82 eV, (+3/+2) 2.50 eV and (+2/+1) 1.50 eV below HSE06's conduction-band bottom.", "These further numbers aren't settled. By DD-RSH-CAM's own states, at +4, +3, +2 and +1, (+4/+3) lies 0.79 eV above the valence-band top, (+3/+2) lies 0.90 eV above the valence-band top and (+2/+1) lies 0.65 eV below the conduction-band bottom. The energy of so spread an electron depends on the cell. At its one k-point, the perfect crystal's lowest empty level lies 0.00 eV above the conduction-band bottom, and the electron gains up to 0.37 eV by exchange with itself.", "The functionals r²SCAN and HSE06 agree that this defect can turn positive (a donor level), and that it is stable at a charge of +4, +3, +2, +1 and 0. A level counts here however deep it is, and needn't dope the crystal. Further charges may be stable in each. The defect has no settled list of charges in DD-RSH-CAM. Of the levels that can be compared, (+3/+2) differs most: r²SCAN and HSE06 put it 47% and 33% of the way up their gaps, and differ by 14% of the gap. Levels that aren't settled in r²SCAN, HSE06 or DD-RSH-CAM are left out of this comparison, and the functionals may differ more on those. These results aren't independent: each hybrid starts from r²SCAN's structures and spins and tries no other charge, and r²SCAN takes HSE06's band edges.", "Across a series of dopants between the atoms in this crystal, r²SCAN, HSE06 and DD-RSH-CAM mostly agree on the trend of the levels that all three give as values. Among 7 dopants, 13 pairs of those levels have the same charges and lie at least 5% of the gap apart in some functional, and all three put 11 of these pairs in the same order. That leaves out any level that one of them doesn't settle, on which they may agree less. On whether a dopant can turn positive, negative, both or neither anywhere in the gap, they agree for 6 of the 6 whose stable charges all three give."]}, "run_times": {"this_property": ["Our DFT code, r²SCAN DFPT permittivity and Born charges with their ground state (14 atoms, 60 k-points, further k-points of its own for the field's response): 9 s on 16 vCPUs (Intel Xeon).", "Our DFT code, RPA@r²SCAN dielectric matrix at one q-point with its ground state (14 atoms, 6 k-points, 699 empty bands, 150 eV screening cutoff): 12 s on 16 vCPUs (AMD EPYC).", "Our DFT code, DD-RSH-CAM single point (14 atoms, 36 k-points): 28 s on 16 vCPUs (AMD EPYC).", "Our DFT code, DD-RSH-CAM's screened stand-in single point with band energies (14 atoms, 36 k-points, bands at 7 k-points): 66 s on 16 vCPUs (AMD EPYC).", "Our DFT code, r²SCAN single point (14 atoms, 60 k-points): 4 s on 4 vCPUs (AMD EPYC).", "Our DFT code, HSE06 single point with band energies (14 atoms, 36 k-points, bands at 7 k-points): 61 s on 16 vCPUs (AMD EPYC).", "Our DFT code, r²SCAN single point with band energies (14 atoms, 120 k-points, bands at 4 k-points): 8 s on 4 vCPUs (AMD EPYC).", "Our DFT code, r²SCAN DFPT Γ-point phonons, permittivity and Born charges with their ground state (14 atoms, 60 k-points, further k-points of its own for the field's response): 23 s on 16 vCPUs (AMD EPYC).", "pydefect, finite-size charge corrections, 45 runs: 2 to 4 s each on 4 vCPUs, summing to 98 s.", "Its runs, timed or not, include those on the perfect crystal, and the semilocal search for the defect's structures."]}}